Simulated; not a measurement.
{"formula": "Cu2SiSeS2", "space_group": "Imm2", "property": "point defect", "of": {"defect": "Se vacancy"}, "method": {"name": "r²SCAN supercell at one k-point, searched from several starting structures in PBEsol, corrected for its size, and set against HSE06's band edges", "program": "VASP 6.6.1, with our DFT code for the band edges and the permittivity, and pydefect 0.10.1 for the correction", "known_error": "Seven anion vacancies' levels were 0.6 eV from measured ones on average; formation energies were 0.5 eV off for Schottky and Frenkel pairs, nearly all in halides, and a like calculation of neutral oxygen vacancies was 0.8 eV off."}, "notes": ["Charges from +2 to −2 were calculated, in a supercell of 54 atoms whose images lie 11.1 Å apart. There, at one mean-value k-point, away from Γ, VASP relaxed 13 defect structures with PBEsol, and then, with r²SCAN, the best at each charge that the defect held. A relaxation stops, often at its first step in the second functional, once it is predicted to gain under 4 meV more in the first or 8 meV in the second, and that gain is counted. One that runs out of steps may have up to 50 meV left. The size correction (after Kumagai and Oba) uses a static permittivity of 9.8 to 12.5 by axis.", "The remaining notes are on the crystal's structure and ground state.", "r²SCAN puts Cu's and Ag's filled d levels too high, so such a compound's gap is typically 0.6 to 1.1 eV too narrow, and can close."], "caution": "Some of these results are doubtful; see the notes after them.", "values": {"host_band_gap_eV": 1.26, "stable_charges": [0, -1, -2], "further_charges_may_be_stable": true, "transition_levels": [{"charges": "0/-1", "above_valence_band_eV": null, "below_conduction_band_eV": null}, {"charges": "-1/-2", "above_valence_band_eV": 0.32, "below_conduction_band_eV": 0.95}], "formation_energy_with_fermi_level_at_valence_band_top_eV": {"0": null, "-1": 3.31, "-2": 3.63}, "formation_energy_with_fermi_level_in_mid_gap_eV": 2.36, "growth_for_these_energies": {"favours_the_defect": "most", "chemical_potentials_from_elements_at_0_K_eV": {"Se": -0.62}, "in_equilibrium_with": ["solid Cu₄Si from our own calculations", "solid Cu₅Si₂S₇ (structure by analogy)", "solid SiSe₂ (structure by analogy)"]}, "unpaired_electrons": {"-1": 1, "-2": 0}}, "structure": {"cell": {"a": 3.745, "b": 11.056, "c": 5.371}, "sites": [["Cu", "4d", 0, 0.3252, 0], ["Si", "2a", 0, 0, 0.0602], ["Se", "2b", 0, 0.5, 0.2856], ["S", "4d", 0, 0.1631, 0.2632]], "relaxed_in": "r²SCAN", "starting_structure": "a calculated one, made by putting other elements into a structure from the Materials Project or the Crystallography Open Database and relaxing it with the learned potential PET-OMat"}, "ground_state": {"method": "r²SCAN", "program": "our DFT code", "energy_above_hull_meV_per_atom": 5, "magnetic_order": "none"}, "notes_on_the_results": {"notes": ["Aligned by the mean electrostatic potential, HSE06's valence-band top lies 0.69 eV below r²SCAN's, and its conduction-band bottom 0.07 eV above r²SCAN's, whose gap is 0.50 eV with the supercell's settings. Unless it is said below, a deep level stays put while those edges move, so its depth changes by that edge's shift.", "The level (0/−1) isn't given: a further hole may well be held like the one before it, but this method can't show how deeply. It isn't known whether the defect can turn positive. At a charge of −1 the hole has a wide orbital made of the band's own states, so that hole's energy is counted from the valence-band top, and moves with it from r²SCAN to HSE06.", "At a charge of −1, with one unpaired electron and 40% of the atoms' spin on five Cu, one Si and one Se, one Cu atom nearby moves 2.5 Å, into the empty site, and then has 2 Si at 2.26 Å and 1 Cu at 2.63 Å. At a charge of −2, one Cu atom nearby moves 2.5 Å, into the empty site, and then has 2 Si at 2.22 Å and 1 Cu at 2.64 Å.", "These energies put the crystal 5 meV per atom above its competing phases of other formulas, which is within the functional's error, so it is taken as level with them, which narrows the chemical potentials' range or fixes them.", "The following capture's numbers are only for information, and aren't settled, since a carrier has a wide orbital, which so small a cell confines. At a charge of −1 the defect can capture an electron from the conduction-band bottom, which frees 0.95 eV. The atoms then move, by 0.9 amu^½ Å in mass-weighted distance, and give 0.11 eV to phonons, so the emission peaks at 0.84 eV. Of that relaxation, 0.05 eV is the correction for the cell's size, mostly for the ions' polarisation beyond it. The motion and its forces are only those within the cell. They relax too little within the cell for the phonons' energy to be told from noise, but by a classical estimate the band is 0.18 eV wide at half its height at 300 K. As it came, that energy is 47 meV, for a Huang–Rhys factor of 2.3, which is only for information. The two states' parabolas cross 1.6 eV up, which is the classical barrier to capture without light. Any error in HSE06's gap passes into these energies.", "These further numbers aren't settled. By r²SCAN's own states, at 0, −1 and −2, (0/−1) lies 0.05 eV inside the valence band. A carrier in a wide orbital is counted from its band edge there, and moves with it from r²SCAN to HSE06. The energy of so spread a hole depends on the cell. At its one k-point, the perfect crystal's highest filled level lies 0.27 eV below the valence-band top.", "With the Fermi level at the valence-band top, S on Se's site and a distant vacancy of S together cost 1.5 eV less, so there this vacancy may turn into such a pair.", "These numbers aren't settled, and are only for information. With the Fermi level at the valence-band top, the formation energy came out at 3.25 eV or less at a charge of 0. A bound isn't a run's energy, but that of the next charge with a weakly bound carrier added.", "At a charge of −1 and −2 it has in effect become Cu on Se's site beside a vacancy of Cu. No barrier to that change was calculated, so a plain vacancy may persist, with other levels. Only the nearest neighbours are listed, so longer bonds may be left out.", "Another form of this crystal is 5 meV per atom lower, so this one may be unstable to a distortion that this supercell can't hold."]}, "run_times": {"this_property": ["Our DFT code, r²SCAN single point (6 atoms, 72 k-points): 6 s on 4 vCPUs (Intel Xeon 6975P-C).", "Our DFT code, HSE06 single point with band energies (6 atoms, 135 k-points, bands at 1 k-point): 36 s on 16 vCPUs (AMD EPYC).", "Our DFT code, r²SCAN single point with band energies (6 atoms, 243 k-points, bands at 4 k-points): 10 s on 4 vCPUs (AMD EPYC).", "Our DFT code, r²SCAN DFPT Γ-point phonons, permittivity and Born charges with their ground state (6 atoms, 320 k-points, further k-points of its own for the field's response): 2.4 min on 4 vCPUs (Intel Xeon 6975P-C).", "pydefect, finite-size charge corrections, 13 runs: 2 to 3 s each on 4 vCPUs, summing to 30 s.", "Its runs, timed or not, include those on the perfect crystal, and any on an element, but not those behind its hull of competing phases."]}}